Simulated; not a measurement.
{"formula": "Ti3O5(SO3)", "space_group": "P1", "property": "refractive index and optical absorption", "method": {"name": "r²SCAN+U by independent particles, moved to HSE06's gap, without excitons, local fields, phonons or spin–orbit coupling", "program": "dft", "known_error": "In our tests on 54 crystals with direct gaps over 1.2 eV, it missed the refractive index measured below the gap by 3% on average, while Abbe numbers were about a quarter too high, and absorption near the edge was often only half the measured."}, "notes": ["The onsets share the error of HSE06's gap. In our tests on 25 oxides of early transition metals to which it gave 2 to 4 eV, HSE06 missed the measured gap, mostly an edge of absorption, by 0.4 eV on average, and was usually too wide.", "Coordinates of k are in the reciprocal axes of the conventional cell.", "The remaining notes are on the crystal's structure and ground state.", "In our tests on oxides, the gap in r²SCAN with a U missed measured ones by 0.5 eV on average, and was about as often too wide as too narrow."], "values": {"refractive_index_at_long_wavelengths": 2.08, "electronic_permittivity": 4.31, "refractive_index_at_589_nm": 2.15, "refractive_index_at_589_nm_by_polarisation": {"at 43° from a": 2.03, "at 30° from b": 2.19, "at 41° from c": 2.23}, "birefringence_at_long_wavelengths": 0.171, "birefringence_at_589_nm": 0.195, "abbe_number": 19, "onset_of_direct_absorption_at_1_per_μm_eV": 3.7, "onset_above_band_gap_eV": 0.15, "onset_of_direct_absorption_at_10_per_μm_eV": 3.93, "direct_absorption_at_589_nm_per_μm": 0, "efficiency_of_an_ideal_solar_cell_0.5_μm_thick_by_direct_absorption_percent": 0.5}, "structure": {"cell": {"a": 5.14, "b": 5.273, "c": 6.255, "alpha": 86.02, "beta": 78.23, "gamma": 68.89}, "sites": [["Ti", "1a", 0, 0, 0], ["Ti", "1a", 0.1986, 0.9454, 0.5166], ["Ti", "1a", 0.451, 0.3353, 0.7093], ["S", "1a", 0.7917, 0.5389, 0.2192], ["O", "1a", 0.0898, 0.9064, 0.2694], ["O", "1a", 0.2304, 0.7107, 0.7821], ["O", "1a", 0.2583, 0.1803, 0.9127], ["O", "1a", 0.3558, 0.202, 0.4859], ["O", "1a", 0.5664, 0.6159, 0.4375], ["O", "1a", 0.6921, 0.3523, 0.1011], ["O", "1a", 0.7223, 0.7969, 0.084], ["O", "1a", 0.8365, 0.135, 0.705]], "relaxed_in": "r²SCAN+U (U = 1.4 eV on Ti)", "starting_structure": "a calculated one from the Alexandria database"}, "ground_state": {"method": "r²SCAN+U", "program": "dft", "energy_above_hull_meV_per_atom": 128, "magnetic_order": "none"}, "notes_on_the_results": {"notes": ["Every transition is moved up by 0.93 eV, which makes the least direct gap 3.67 eV, as in HSE06. The band gap in HSE06 is 3.55 eV, and without phonons nothing is absorbed between the two.", "The transition across r²SCAN+U's least direct gap, at the zone-boundary point k = (0.5, 0.5, 0), is weak: its Kane energy 2|p|²/m is 0.12 eV, as a mean over polarisations. No transition at that point up to 3.0 eV higher has a mean Kane energy of 1 eV.", "Some polarisation reaches 1 per μm at 3.67 eV, and at 3.75 eV all of them do, a spread of 0.08 eV. The first polarisation lies at 39° from b and the last at 16° from a, 76° apart.", "Up to 11 eV, the mean ε₂, smoothed by 0.1 eV, has peaks of 1.3 at 4.0 eV, 5.3 at 5.9 eV and 5.1 at 8.4 eV."]}, "run_times": {"this_property": ["HSE06 single point with band energies (12 atoms, 75 k-points, bands at 9 k-points): 16 s on 16 vCPUs (AMD EPYC).", "r²SCAN+U single point with independent-particle optics (12 atoms, 280 k-points, 95 bands, k·p interpolation between the k-points): 29 s on 16 vCPUs (AMD EPYC).", "r²SCAN+U single point with independent-particle optics (12 atoms, 280 k-points, 1 k-point for the optics, 34 empty bands): 34 s on 16 vCPUs (Intel Xeon).", "Together these used 21 vCPU-minutes."]}}